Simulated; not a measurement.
{"formula": "CeWO4Cl", "space_group": "P2_1/c", "property": "relaxed structure and ground state", "method": {"name": "r²SCAN+D4", "program": "dft", "in_general": "The crystal is relaxed with density functional theory in a plane-wave PAW code, using r²SCAN+D4, with spin. That is r²SCAN, a meta-GGA functional, with the D4 correction for dispersion forces. DFT starts from a learned potential's guess (PET-MAD or PET-OMat) where that lies near the starting structure, and from the starting structure too where the guess goes far. A few collinear magnetic orders are tried wherever a moment survives, and the relaxation keeps the starting symmetry unless such an order lowers it. All this is at 0 K, for perfectly ordered crystals, without zero-point energy, spin–orbit coupling or a Hubbard U. D4 adds an attraction between pairs of atoms, whose strength goes by their elements, their numbers of neighbours and their estimated charges, and a term for triples. For many elements the pairs' strength can change abruptly with the number of neighbours, which put steps of up to 40 meV per atom in the energies of their measured crystals as we scaled the cells. Such steps turned up with Be, Na, Mg, K, Ca, Cr, Mn, Fe, Co, Ni, Rb, Sr, Tc, Ru, Pd, In, Sn, Cs, Ba, Eu, Re, Os, Tl and Pb, though seldom with some of them. Smaller ones, of up to about 7 meV per atom, also turned up with some of the other elements, most often Mo and W."}, "notes": ["r²SCAN leaves the 4f electron of trivalent Ce at the Fermi level, which can make an insulator a metal. A partly filled 4f shell has several states in r²SCAN, and a calculation can end in one that is up to 0.1 eV per atom above the lowest."], "caution": "Some of these results are doubtful; see the notes after them.", "values": {"volume_Å3_per_atom": 15.67, "density_g_per_cm3": 6.41, "formation_energy_eV_per_atom": -2.885, "band_gap_eV": 0.69, "least_direct_gap_eV": 0.69, "magnetic_order": "ferrimagnetic", "net_spin_moment_μB_per_formula_unit": 0.5, "largest_atomic_spin_moment_μB": 0.94}, "structure": {"cell": {"a": 19.571, "b": 5.909, "c": 7.743, "beta": 101.37}, "sites": [["Ce", "4e", 0.1044, 0.1949, 0.1784], ["Ce", "4e", 0.3956, 0.6957, 0.5747], ["W", "4e", 0.1779, 0.7488, 0.4905], ["W", "4e", 0.3222, 0.2474, 0.8127], ["O", "4e", 0.1325, 0.0197, 0.4722], ["O", "4e", 0.1351, 0.0141, 0.9108], ["O", "4e", 0.1711, 0.6863, 0.7163], ["O", "4e", 0.2314, 0.2489, 0.7402], ["O", "4e", 0.2688, 0.7393, 0.0096], ["O", "4e", 0.3287, 0.1852, 0.0453], ["O", "4e", 0.3661, 0.5136, 0.2769], ["O", "4e", 0.3668, 0.5198, 0.8394], ["Cl", "4e", 0.0111, 0.7348, 0.6313], ["Cl", "4e", 0.4887, 0.2367, 0.1193]], "relaxed_in": "r²SCAN+D4", "starting_structure": "a measured one from the Crystallography Open Database", "before_relaxation": {"space_group": "Pc", "cell": {"a": 19.606, "b": 5.895, "c": 7.801, "beta": 101.47}, "sites": [["Ce", "2a", 0, 0.0523, 0], ["Ce", "2a", 0.2076, 0.447, 0.8499], ["Ce", "2a", 0.5, 0.0542, 0.7458], ["Ce", "2a", 0.7077, 0.4475, 0.1028], ["W", "2a", 0.2817, 0.0029, 0.1087], ["W", "2a", 0.4254, 0.4984, 0.9294], ["W", "2a", 0.7819, 0.0014, 0.9141], ["W", "2a", 0.9262, 0.497, 0.7389], ["O", "2a", 0.2398, 0.276, 0.586], ["O", "2a", 0.2408, 0.2702, 0.1498], ["O", "2a", 0.2746, 0.0764, 0.8788], ["O", "2a", 0.335, 0.494, 0.9282], ["O", "2a", 0.3714, 0.008, 0.673], ["O", "2a", 0.4269, 0.4361, 0.705], ["O", "2a", 0.47, 0.243, 0.0193], ["O", "2a", 0.4741, 0.2338, 0.4542], ["O", "2a", 0.7403, 0.2711, 0.8424], ["O", "2a", 0.7413, 0.2776, 0.3952], ["O", "2a", 0.7705, 0.0649, 0.1379], ["O", "2a", 0.834, 0.487, 0.669], ["O", "2a", 0.8715, 0.028, 0.4291], ["O", "2a", 0.9343, 0.4565, 0.9679], ["O", "2a", 0.9731, 0.239, 0.2623], ["O", "2a", 0.9741, 0.2463, 0.7056], ["Cl", "2a", 0.0917, 0.4903, 0.0445], ["Cl", "2a", 0.1145, 0.0108, 0.8077], ["Cl", "2a", 0.5919, 0.4882, 0.7957], ["Cl", "2a", 0.615, 0.0153, 0.0579]]}}, "measured": ["The calculation began from the structure of COD 7714752 (Jiao et al., Dalton Transactions, 2023, doi:10.1039/d3dt03640e)."], "notes_on_the_results": {"notes": ["Relaxed CeWO₄Cl: space group P2_1/c, 56 atoms in the primitive cell, 15.67 Å³ per atom, 6.41 g/cm³", "The crystal began in space group Pc with 56 atoms in the primitive cell, and ended within 0.03 Å of this higher symmetry.", "Neighbours: Ce1 and Ce2 have 6 O at 2.46 to 2.59 Å and 3 Cl at 2.96 to 3.12 Å [1 more Cl at 3.80 to 3.82 Å]. W1 and W2 have 5 O (4 at 1.76 to 1.82 and 1 at 2.14 Å) [WO₅ trigonal bipyramid]. O1, O2, O7 and O8 have 1 W at 1.81 to 1.82 Å and 2 Ce at 2.46 to 2.51 Å. O3 and O6 have 2 W (1 at 1.82 and 1 at 2.14 Å) (156 to 157° apart) and 1 Ce at 2.59 Å. O4 and O5 have 1 W at 1.76 Å and 1 Ce at 2.46 Å. Cl1 and Cl2 have 3 Ce at 2.96 to 3.12 Å. The shortest Ce–W distance is 3.45 Å, W–W 3.87 Å and Ce–Ce 3.92 Å.", "DFT ends in this structure from the starting structure. From a learned potential's guess it ends with 2 of the 56 atoms over 0.15 Å from their places here, by up to 0.38 Å for W, and with other spins. That is 52 meV higher for all 56 atoms together.", "Formation energy: −2.885 eV per atom, from fcc Ce (space group Fm-3m), bcc W (space group Im-3m), O₂ molecules and Cl₂ molecules.", "Magnetism: undecided, since the states that were compared may fill their orbitals differently. The results here are for the one that ends lowest, which is ferrimagnetic, with a net moment of 0.50 μB per formula unit (μ₀M = 0.053 T). Spins are opposed in half of the Ce2–Ce2 pairs at 3.92 Å and in half of the Ce1–Ce1 pairs at 3.93 Å. The moments within atomic spheres, whose radii are about 0.4 of each atom's shortest bond and so grow with it, are Ce2 0.94 and −0.94; Ce1 0.94 and −0.94 μB.", "This is the lowest state found from 54 collinear starts. On the structure relaxed from parallel spins, rougher runs with fewer k-points give the states these energies in meV per Ce, by the share of pairs that are opposed: all of Ce2–Ce2 at 3.92 Å, all of Ce1–Ce1 at 5.02 Å and all of Ce1–Ce2 at 6.34 Å, −37; half of Ce2–Ce2 at 3.92 Å, half of Ce1–Ce1 at 5.02 Å and half of Ce1–Ce2 at 6.34 Å, −33; all of Ce2–Ce2 at 3.92 Å, none of Ce1–Ce1 at 5.02 Å and half of Ce1–Ce2 at 6.34 Å, −32; this order (half of Ce2–Ce2 at 3.92 Å, half of Ce1–Ce1 at 5.02 Å and none of Ce1–Ce2 at 6.34 Å), −27; parallel, 0. With each relaxed and with the full k-points, this state lies 14.4 meV per Ce below parallel spins. The order that is lowest in the list was relaxed too, and ended clearly higher. The list leaves out further states, from −27 up.", "In our runs on such 4f spins, the parallel order and the best opposed one mostly lie within a few meV, so a difference this large probably comes from another filling of the 4f orbitals. It isn't counted as a coupling of the spins, and the order is in doubt.", "The list's differences are far larger than the final runs', so its states probably have other fillings of the orbitals, and those differences aren't couplings of the spins.", "Band gap (r²SCAN+D4): 0.69 eV, direct, at Γ. Both edges belong to the majority spin. The valence bands are as high at the zone-boundary point k = (0.5, 0.5, 0), to within 0.01 eV. Here k is in the reciprocal axes of the conventional cell."], "on_the_method": {"caveats": ["In our runs on such 4f spins, the parallel order and the best opposed one mostly lie within a few meV, so a difference this large probably comes from another filling of the 4f orbitals. It isn't counted as a coupling of the spins, and the order is in doubt."]}}, "run_times": {"this_calculation": ["The learned potential PET-MAD, first guess at the structure, which DFT may not use (56 atoms): 25 s on 4 vCPUs (AMD EPYC).", "r²SCAN+D4 single point, 111 runs: from 99 s (56 atoms, 18 k-points, light settings) to 36 min (56 atoms, 18 k-points, spin-polarised, light settings) on 16 vCPUs, summing to 21 h.", "r²SCAN+D4 single point, 28 runs (spin-polarised): from 4.9 min to 2.1 h (both of those: 56 atoms, 50 k-points) on 32 vCPUs, summing to 21 h.", "r²SCAN+D4 relaxation, with its SCF unconverged, 12 runs (spin-polarised): from 5.6 min (56 atoms, 12 k-points) to 62 min (56 atoms, 50 k-points) on 16 vCPUs, summing to 4.3 h.", "r²SCAN+D4 relaxation, 12 runs (spin-polarised): from 29 min (56 atoms, 12 k-points, 9 steps) to 5.1 h (56 atoms, 50 k-points, 20 steps) on 32 vCPUs, summing to 26 h.", "r²SCAN+D4 single point, with its SCF unconverged, 12 runs (spin-polarised): from 8.0 min (56 atoms, 18 k-points, light settings) to 58 min (56 atoms, 50 k-points) on 16 vCPUs, summing to 7.1 h.", "r²SCAN+D4 single point with band energies, with its SCF unconverged, 6 runs (56 atoms, 50 k-points, spin-polarised): from 29 min (bands at 101 k-points) to 1.9 h (bands at 29 k-points) on 16 vCPUs, summing to 8.0 h.", "r²SCAN+D4 single point with band energies, 3 runs (56 atoms, 50 k-points, spin-polarised): from 61 min to 3.4 h (both of those: bands at 101 k-points) on 32 vCPUs, summing to 5.6 h.", "Together these used 2304 vCPU-hours."]}}